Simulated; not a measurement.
{"formula": "Np(BF4)3", "space_group": "P6_3/m", "property": "relaxed structure and formation energy", "method": {"name": "r²SCAN", "program": "dft", "known_error": "On compounds of Pa to Cm in our tests, with or without rVV10, it missed over 50 measured formation enthalpies by 0.07 to 0.08 eV per atom and 147 volumes by 2.2% on average."}, "notes": ["A learned potential took the relaxation's first steps, and DFT finished it. No distortion of lower symmetry was looked for, except any that an order of spins or orbitals brings, so the crystal may be unstable against one.", "The values with spin–orbit coupling rest on a further run, with no atom moved and the spins started along c. All the others leave it out. With Pa to Cm we haven't tested the coupling's effect on the formation energy against measurement, and it can differ much between functionals and between programs.", "The hull is built from a list of measured and predicted phases of these elements, in the same method. Most of those were relaxed by a learned potential and then loosely by DFT, which in a few left the potential's cell as it was.", "In our tests the cohesive energies of Th to Cm missed by up to 1 eV per atom.", "A label such as F1 counts that element's sites, in the structure's order.", "The formation energy is relative to α-Np, α-rhombohedral B and F₂ molecules.", "Our list of phases has no other structure of this formula, so none was compared.", "A partly filled 5f shell has several states in r²SCAN, and a calculation can end in one that is up to 0.1 eV per atom above the lowest, with another gap and another ranking of the magnetic orders.", "The moments on neptunium are the spins alone, without the orbital moment, which opposes the spin and is usually as large or larger. The real moments on neptunium, and their order, may be quite different, or they may vanish.", "Neptunium has no stable isotope, so this crystal is radioactive.", "Its gap is called direct or indirect in the zone of the magnetic cell, which is twice as large as the crystal's primitive cell and folds its bands. r²SCAN puts the filled 5f levels of neptunium too high and the empty ones too low, so the real gap may be much wider than r²SCAN's, as it was by 1.5 to 2 eV in our tests of three dioxides.", "With spin–orbit coupling a gap in r²SCAN is usually too narrow, so it needn't be nearer the real one than the gap without.", "r²SCAN can choose the wrong magnetic order, or give one to a crystal that really has none."], "caution": "Some of these results are doubtful; see the notes after them.", "structure": {"cell": {"a": 9.046, "c": 5.868}, "sites": [["Np", "2c", "1/3", "2/3", 0.25], ["B", "6h", 0.3843, 0.093, 0.25], ["F", "6h", 0.0246, 0.4716, 0.25], ["F", "6h", 0.2146, 0.0132, 0.25], ["F", "12i", 0.2001, 0.743, 0.5554]], "relaxed_in": "r²SCAN", "before_relaxation": {"source": "a calculated one from the Alexandria database", "space_group": "P6_3/m", "cell": {"a": 9.231, "c": 5.9}, "sites": [["Np", "2c", "1/3", "2/3", 0.25], ["B", "6h", 0.3836, 0.0925, 0.25], ["F", "6h", 0.031, 0.4679, 0.25], ["F", "6h", 0.2163, 0.0225, 0.25], ["F", "12i", 0.1975, 0.7372, 0.5541]]}}, "values": {"formation_energy_eV_per_atom": -3.351, "energy_above_hull_meV_per_atom": 0, "cohesive_energy_eV_per_atom": 5.44, "band_gap_eV": 2.19, "gap_is_direct": true, "least_direct_gap_eV": 2.19, "density_g_per_cm3": 3.97, "volume_Å3_per_atom": 13.0, "magnetic_order": "antiferromagnetic", "kind_of_order_is_decided_in_this_method": true, "net_moment_μB_per_formula_unit": 0.0, "formation_energy_with_spin_orbit_eV_per_atom": -3.332, "band_gap_with_spin_orbit_eV": 1.96, "dimensions_of_bonding": 3, "is_polar": false, "nearest_neighbours_Å": {"B–F": 1.33, "Np–F": 2.44}, "neighbours": {"Np": "9 F (6 at 2.44 and 3 at 2.45 Å) [NpF₉ tricapped trigonal prism]", "B": "4 F (1 at 1.33 and 3 at 1.43 Å)", "F1": "1 B at 1.43 Å and 1 Np at 2.45 Å", "F2": "1 B at 1.33 Å", "F3": "1 B at 1.43 Å and 1 Np at 2.44 Å"}, "lowest_mixture_of_other_formulas": [{"formula": "BF3", "space_group": "P2_1/c", "share_of_atoms": 0.75, "formation_energy_eV_per_atom": -2.998, "structure_is_from": "the Materials Project"}, {"formula": "NpF3", "space_group": "P6_3cm", "share_of_atoms": 0.25, "formation_energy_eV_per_atom": -4.219, "structure_is_by_analogy": true}], "energy_above_that_mixture_meV_per_atom": -48}, "notes_on_the_results": {"notes": ["Through its 9 F, Np shares corners with 9 B. Through its 4 F, B shares corners with 3 Np.", "The relaxed crystal is itself among the listed phases, one from Alexandria.", "In its magnetic order, a distortion shifts atoms by up to 0.02 Å, which is averaged out in the structure that is given.", "Its band edges weren't searched for again with spin–orbit coupling, so its gap with that may be too wide."]}, "run_times": {"relaxation_and_ground_state": ["The learned potential PET-OMat, first guess at the structure, which DFT may not use (32 atoms): 9 s on 4 vCPUs (AMD EPYC).", "r²SCAN single point, 3 runs (32 atoms, 36 k-points, spin-polarised): from 80 s to 1.9 min (both of those: light settings) on 4 vCPUs (Intel Xeon), summing to 4.8 min.", "r²SCAN single point, 6 runs (spin-polarised): from 31 s (32 atoms, 4×4×4 k-mesh, light settings) to 1.8 min (64 atoms, 4×4×4 k-mesh) on 16 vCPUs (Intel Xeon), summing to 6.3 min.", "r²SCAN relaxation, 2 runs (spin-polarised): 4.2 min (64 atoms, 18 k-points, 7 steps) and 4.2 min (32 atoms, 36 k-points, 11 steps) on 16 vCPUs (Intel Xeon).", "r²SCAN single point with band energies, 3 runs (64 atoms, spin-polarised): from 59 s (9 k-points, bands at 8 k-points) to 4.1 min (4×4×4 k-mesh, bands at 38 k-points) on 16 vCPUs (Intel Xeon), summing to 7.7 min.", "r²SCAN+SOC single point with band energies (64 atoms, 9 k-points, bands at 8 k-points): 13 min on 16 vCPUs (Intel Xeon).", "Together these used 9.8 vCPU-hours."]}}